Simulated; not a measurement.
{"material": "amorphous Al₀.₉Si₀.₁O₁.₅₅ on GaAs", "family": "amorphous insulators on silicon, germanium and other cubic channels", "design": {"channel": "GaAs", "host": "Al", "guest": "Si", "share": 0.1, "nitrogen": 0}, "what": "one periodic stack of amorphous Al₀.₉Si₀.₁O₁.₅₅ and GaAs(001), with two interfaces", "formula": "Al54Ga48As40O105Si6", "method": "A stack is periodic, with two abrupt interfaces on GaAs(001), and has no native oxide, interlayer, hydrogen or fixed charge. Both of the channel's faces end in Ga. The insulator has just enough extra anions to take the electrons of the faces' cut bonds. The insulator was melted and quenched between the faces by the learned potential PET-MAD, with every mass set to 25 u, under restraints that keep the channel whole, its back bonds free of anions, the anions apart and the film unpolarised. Then r²SCAN relaxed it for up to about eight steps at one k-point, with the channel's inner planes held, and lined up the two sides by the potentials at their atoms. The insulator's edges are medians over 6 cells of the glass alone, which PET-MAD quenched and r²SCAN relaxed. They are from PBE0 with 1/ε∞ of exact exchange, in one snapshot of PET-MAD's zero-point and 300 K vibrations. The channel's edges are HSE06's at r²SCAN's lattice, with the valence edge raised as spin–orbit coupling raises r²SCAN's. The code is our DFT code, but for the channel's lattice and spin–orbit shift and the glass's ε∞, which are VASP's.", "check_against_measurements": {"summary": "This method failed its check, against internal photoemission from one group on 12 channels and photoemission from seven groups on silicon. Between channels, a change in the insulator's conduction edge over the channel's valence edge was 0.68 eV off (root mean square), where 0.5 was allowed and predicting no change gives 0.70. A change of insulator was 0.69 eV off for electrons, against 0.64, and 0.87 for holes, against 0.92. Without silica, both were about twice as far off as predicting no change. Against internal photoemission, the conduction edges of insulators other than silica lay 0.5 eV too low on silicon, on average, and 0.5 eV too high on germanium. Barriers for holes were 0.7 eV too high on average, and Al₂O₃'s and HfO₂'s on silicon 0.9 to 2.3 eV too high. Nine of the alloy channels weren't compared, SiGe among them. The channel's gap, which the barrier for electrons subtracts, is unchecked, as are the density, the permittivity and the bonds.", "properties": {}}, "caveats": ["The potential feels no long-range field, and it sets where the ions near the interface end up, and so the interface's dipole. Melting eight pairs again in r²SCAN moved their mean barriers by up to 0.7 eV, and the standard errors leave that out.", "A stack has a gap if r²SCAN gives it over 0.3 eV at its one k-point. The others are averaged in, and the mean is unsound if they are the majority.", "By our own rule, a cell is partly crystallised if its cations' strongest Bragg peak is over half a perfect crystal's. Glassy ones have 0.15 to 0.4 of it, and some lie between.", "The hybrid's gaps of these glasses can miss those of real films by about 2 eV either way. Silica's is 9.9 eV against a measured 8.9 (Afanas'ev and Stesmans, 2000)."], "against_photoemission": "This very pair wasn't compared. In the check's Al₂O₃ on GaAs, the insulator's conduction edge over the channel's valence edge is 0.12 eV below one group's measured value, and the barrier for holes is 1.19 eV above what follows from that group's gap of the insulator. This design may miss by another amount.", "this_stack": {"electron_barrier_ev": 3.021, "hole_barrier_ev": 3.249, "r2scan_gap_at_one_k_point_ev": 1.835}, "mean_of_all_stacks": {"electron_barrier_ev": 2.33, "hole_barrier_ev": 3.939, "percent_with_a_gap": 100.0}, "partly_crystallised": false, "strongest_bragg_peak_of_the_cations": 0.199, "mean_atom_of_the_channel_faces": {"bonds_to_insulator_anions": 1.938, "bonds_to_insulator_cations": 0.375, "bonds_along_the_face": 0.0, "share_with_under_four_bonds": 0.062}, "largest_force_left_ev_angstrom": 0.124, "quench_ps": 13.8, "structure_from_learned_potential": {"lattice_angstrom": [[11.336, 0.0, 0.0], [0.0, 11.336, 0.0], [0.0, 0.0, 32.721]], "sites_fractional": [["Ga", 0.982, 0.9838, 0.4324], ["Ga", 0.2932, 0.2751, 0.4327], ["Ga", 0.9963, 0.4988, 0.434], ["Ga", 0.2909, 0.7973, 0.4412], ["Ga", 0.5026, 0.9928, 0.4361], ["Ga", 0.7689, 0.3032, 0.4237], ["Ga", 0.4911, 0.4935, 0.4359], ["Ga", 0.7624, 0.7773, 0.4225], ["As", 0.1366, 0.3816, 0.3917], ["As", 0.3829, 0.1224, 0.3909], ["As", 0.1344, 0.8801, 0.3922], ["As", 0.3685, 0.6311, 0.3953], ["As", 0.6206, 0.3979, 0.3846], ["As", 0.8753, 0.1344, 0.391], ["As", 0.6275, 0.8937, 0.3852], ["As", 0.8851, 0.6325, 0.3881], ["Ga", 0.0093, 0.2532, 0.3479], ["Ga", 0.2507, 0.0033, 0.3464], ["Ga", 0.0097, 0.7568, 0.3464], ["Ga", 0.2506, 0.5067, 0.3471], ["Ga", 0.5036, 0.2518, 0.3462], ["Ga", 0.7591, 0.0121, 0.3443], ["Ga", 0.4991, 0.75, 0.348], ["Ga", 0.7592, 0.5118, 0.3442], ["As", 0.125, 0.125, 0.3032], ["As", 0.375, 0.375, 0.3032], ["As", 0.125, 0.625, 0.3032], ["As", 0.375, 0.875, 0.3032], ["As", 0.625, 0.125, 0.3032], ["As", 0.875, 0.375, 0.3032], ["As", 0.625, 0.625, 0.3032], ["As", 0.875, 0.875, 0.3032], ["Ga", 0.0, 0.0, 0.2598], ["Ga", 0.25, 0.25, 0.2598], ["Ga", 0.0, 0.5, 0.2598], ["Ga", 0.25, 0.75, 0.2598], ["Ga", 0.5, 0.0, 0.2598], ["Ga", 0.75, 0.25, 0.2598], ["Ga", 0.5, 0.5, 0.2598], ["Ga", 0.75, 0.75, 0.2598], ["As", 0.125, 0.375, 0.2165], ["As", 0.375, 0.125, 0.2165], ["As", 0.125, 0.875, 0.2165], ["As", 0.375, 0.625, 0.2165], ["As", 0.625, 0.375, 0.2165], ["As", 0.875, 0.125, 0.2165], ["As", 0.625, 0.875, 0.2165], ["As", 0.875, 0.625, 0.2165], ["Ga", 0.0, 0.25, 0.1732], ["Ga", 0.25, 0.0, 0.1732], ["Ga", 0.0, 0.75, 0.1732], ["Ga", 0.25, 0.5, 0.1732], ["Ga", 0.5, 0.25, 0.1732], ["Ga", 0.75, 0.0, 0.1732], ["Ga", 0.5, 0.75, 0.1732], ["Ga", 0.75, 0.5, 0.1732], ["As", 0.125, 0.125, 0.1299], ["As", 0.375, 0.375, 0.1299], ["As", 0.125, 0.625, 0.1299], ["As", 0.375, 0.875, 0.1299], ["As", 0.625, 0.125, 0.1299], ["As", 0.875, 0.375, 0.1299], ["As", 0.625, 0.625, 0.1299], ["As", 0.875, 0.875, 0.1299], ["Ga", 0.9975, 0.007, 0.0848], ["Ga", 0.2479, 0.2509, 0.0865], ["Ga", 0.0059, 0.4967, 0.0856], ["Ga", 0.2576, 0.7423, 0.0861], ["Ga", 0.5024, 0.0006, 0.0861], ["Ga", 0.7521, 0.2484, 0.0851], ["Ga", 0.4996, 0.5022, 0.0868], ["Ga", 0.751, 0.7483, 0.0876], ["As", 0.1378, 0.381, 0.0409], ["As", 0.3766, 0.1314, 0.0428], ["As", 0.1238, 0.8685, 0.0463], ["As", 0.3968, 0.6339, 0.0409], ["As", 0.6173, 0.3714, 0.0423], ["As", 0.8773, 0.1366, 0.0367], ["As", 0.6356, 0.8783, 0.0457], ["As", 0.879, 0.6275, 0.0427], ["Ga", 0.0093, 0.2671, 0.9945], ["Ga", 0.2683, 0.977, 0.0084], ["Ga", 0.9831, 0.7743, 0.0001], ["Ga", 0.2802, 0.5047, 0.9984], ["Ga", 0.4731, 0.2747, 0.9959], ["Ga", 0.7533, 0.9939, 0.998], ["Ga", 0.5181, 0.7777, 0.9949], ["Ga", 0.748, 0.4996, 0.0055], ["O", 0.0591, 0.2335, 0.5352], ["Al", 0.3808, 0.5786, 0.7915], ["Al", 0.4288, 0.5953, 0.6974], ["O", 0.5175, 0.8532, 0.7795], ["O", 0.481, 0.3728, 0.8751], ["O", 0.1649, 0.6334, 0.8792], ["Al", 0.5403, 0.0422, 0.5352], ["O", 0.616, 0.028, 0.6715], ["O", 0.5283, 0.8586, 0.6086], ["O", 0.7658, 0.1754, 0.7427], ["O", 0.819, 0.2471, 0.9192], ["O", 0.9884, 0.158, 0.754], ["O", 0.66, 0.7824, 0.6691], ["Al", 0.5505, 0.2532, 0.4864], ["Al", 0.2044, 0.2303, 0.8561], ["Al", 0.6206, 0.2598, 0.7463], ["Al", 0.4308, 0.8174, 0.7385], ["Al", 0.4545, 0.3093, 0.8277], ["O", 0.455, 0.842, 0.4557], ["Al", 0.0858, 0.1398, 0.5794], ["Al", 0.7997, 0.1327, 0.5705], ["O", 0.539, 0.4893, 0.687], ["O", 0.3624, 0.0985, 0.6459], ["Al", 0.242, 0.9558, 0.7188], ["O", 0.1583, 0.0804, 0.6242], ["O", 0.0658, 0.281, 0.6028], ["Al", 0.8507, 0.3413, 0.4972], ["Al", 0.9326, 0.9095, 0.5754], ["O", 0.3579, 0.1854, 0.8415], ["Al", 0.0268, 0.3514, 0.6492], ["O", 0.3861, 0.6849, 0.8308], ["O", 0.194, 0.0541, 0.5512], ["O", 0.4381, 0.7566, 0.6847], ["O", 0.2146, 0.9877, 0.9547], ["Al", 0.2608, 0.7586, 0.854], ["O", 0.4247, 0.0126, 0.9082], ["Si", 0.4903, 0.3652, 0.5699], ["O", 0.0495, 0.8651, 0.5396], ["O", 0.5578, 0.2584, 0.7932], ["O", 0.0276, 0.8437, 0.6135], ["O", 0.9264, 0.2544, 0.6782], ["Si", 0.8048, 0.586, 0.8552], ["O", 0.0713, 0.483, 0.8216], ["Al", 0.7936, 0.4753, 0.7685], ["O", 0.5082, 0.6397, 0.625], ["Al", 0.5593, 0.0907, 0.9242], ["Si", 0.5342, 0.7662, 0.6475], ["Al", 0.3391, 0.9089, 0.9346], ["O", 0.2091, 0.1195, 0.7191], ["O", 0.5306, 0.2559, 0.5401], ["O", 0.7725, 0.8353, 0.9088], ["O", 0.157, 0.3717, 0.742], ["Si", 0.017, 0.582, 0.5194], ["Al", 0.7013, 0.4898, 0.6922], ["O", 0.7751, 0.1508, 0.6236], ["Al", 0.1854, 0.444, 0.6957], ["Al", 0.9638, 0.3749, 0.8383], ["Al", 0.7777, 0.1622, 0.8791], ["O", 0.9075, 0.6644, 0.5083], ["Al", 0.0616, 0.6319, 0.8401], ["O", 0.4487, 0.6416, 0.7486], ["O", 0.0442, 0.4919, 0.676], ["O", 0.9203, 0.6683, 0.8541], ["O", 0.4819, 0.3285, 0.6167], ["Al", 0.8493, 0.3929, 0.9249], ["O", 0.5854, 0.4858, 0.5649], ["O", 0.233, 0.5779, 0.7737], ["O", 0.9774, 0.9924, 0.911], ["O", 0.2013, 0.2226, 0.473], ["Al", 0.166, 0.7165, 0.7639], ["Al", 0.4637, 0.5585, 0.533], ["O", 0.6752, 0.0466, 0.5609], ["Al", 0.835, 0.7907, 0.4984], ["O", 0.8156, 0.8767, 0.5407], ["Al", 0.8954, 0.1344, 0.7108], ["Al", 0.7515, 0.0116, 0.6512], ["O", 0.7585, 0.5593, 0.8099], ["O", 0.8506, 0.4316, 0.4503], ["O", 0.239, 0.8602, 0.4875], ["O", 0.4423, 0.3391, 0.4573], ["O", 0.6899, 0.3508, 0.6641], ["Al", 0.1078, 0.0577, 0.9233], ["O", 0.0449, 0.6811, 0.736], ["O", 0.5684, 0.8154, 0.8702], ["O", 0.3832, 0.4355, 0.5475], ["O", 0.2696, 0.8241, 0.7479], ["O", 0.8631, 0.4535, 0.873], ["Al", 0.1349, 0.2193, 0.7536], ["O", 0.389, 0.876, 0.9839], ["O", 0.8854, 0.0007, 0.6822], ["O", 0.4403, 0.7095, 0.5374], ["Al", 0.1033, 0.3208, 0.9213], ["O", 0.3584, 0.4238, 0.8038], ["O", 0.8311, 0.5451, 0.7205], ["Si", 0.0706, 0.1946, 0.4883], ["O", 0.7948, 0.8994, 0.6155], ["O", 0.0987, 0.6349, 0.5564], ["Al", 0.1973, 0.43, 0.7911], ["Al", 0.1292, 0.7782, 0.5764], ["Al", 0.4022, 0.3391, 0.9177], ["O", 0.7023, 0.6296, 0.8852], ["O", 0.9117, 0.7367, 0.6695], ["O", 0.7384, 0.5722, 0.6455], ["O", 0.6812, 0.4038, 0.7412], ["O", 0.6414, 0.1043, 0.8806], ["O", 0.3423, 0.9011, 0.8412], ["Al", 0.2856, 0.0175, 0.5963], ["O", 0.3003, 0.53, 0.6849], ["Al", 0.5339, 0.3435, 0.6663], ["O", 0.8567, 0.1839, 0.8349], ["Al", 0.3424, 0.0428, 0.8625], ["Al", 0.9078, 0.8682, 0.9281], ["O", 0.0216, 0.7589, 0.9439], ["O", 0.6353, 0.0401, 0.9663], ["Si", 0.655, 0.7574, 0.9034], ["O", 0.5321, 0.0934, 0.4824], ["Al", 0.1586, 0.6912, 0.9284], ["O", 0.1764, 0.3075, 0.6676], ["Al", 0.7788, 0.7313, 0.6401], ["O", 0.1937, 0.0844, 0.8782], ["O", 0.1666, 0.2644, 0.8045], ["O", 0.0537, 0.2914, 0.8718], ["Al", 0.6387, 0.5841, 0.6038], ["Al", 0.4779, 0.0751, 0.6839], ["O", 0.8733, 0.8889, 0.982], ["O", 0.1388, 0.7521, 0.8164], ["Al", 0.2257, 0.1607, 0.6646], ["O", 0.3802, 0.3982, 0.9702], ["O", 0.8301, 0.2688, 0.5467], ["O", 0.7126, 0.7131, 0.587], ["O", 0.5158, 0.2276, 0.7032], ["O", 0.1936, 0.5958, 0.9663], ["O", 0.5671, 0.8779, 0.5306], ["O", 0.3993, 0.9707, 0.714], ["Al", 0.4783, 0.8189, 0.8282], ["O", 0.2727, 0.847, 0.5868], ["O", 0.2506, 0.3206, 0.9024], ["Al", 0.1478, 0.955, 0.5129], ["O", 0.0566, 0.0472, 0.4804], ["O", 0.8933, 0.3909, 0.6159], ["O", 0.5822, 0.7365, 0.9465], ["O", 0.1209, 0.9145, 0.6911], ["O", 0.9422, 0.065, 0.5744], ["O", 0.701, 0.286, 0.4767], ["O", 0.7583, 0.4808, 0.9532], ["O", 0.9537, 0.2501, 0.4689], ["O", 0.9504, 0.4513, 0.5303], ["O", 0.8794, 0.8687, 0.4527], ["Al", 0.9947, 0.8749, 0.6672], ["Al", 0.5414, 0.7572, 0.4926], ["Al", 0.8101, 0.2884, 0.643], ["O", 0.485, 0.2218, 0.9428], ["Al", 0.4253, 0.844, 0.5667], ["Al", 0.8632, 0.2112, 0.7842], ["O", 0.6942, 0.7528, 0.4753], ["O", 0.0946, 0.1914, 0.9523], ["O", 0.9921, 0.3905, 0.951], ["O", 0.414, 0.0081, 0.5634], ["Al", 0.9617, 0.3418, 0.5685], ["O", 0.2673, 0.7965, 0.909], ["Al", 0.9611, 0.6123, 0.7003], ["O", 0.0856, 0.5541, 0.4764], ["O", 0.5181, 0.5851, 0.4824], ["O", 0.8905, 0.3645, 0.7888], ["Al", 0.684, 0.871, 0.5727]]}, "structure_after_r2scan": {"lattice_angstrom": [[11.336, 0.0, 0.0], [0.0, 11.336, 0.0], [0.0, 0.0, 32.721]], "sites_fractional": [["Ga", 0.9723, 0.9703, 0.4336], ["Ga", 0.2823, 0.2649, 0.4342], ["Ga", 0.9857, 0.4862, 0.4362], ["Ga", 0.2814, 0.7857, 0.4418], ["Ga", 0.4935, 0.9795, 0.4371], ["Ga", 0.7605, 0.2898, 0.4246], ["Ga", 0.4844, 0.4786, 0.4366], ["Ga", 0.7525, 0.7668, 0.4231], ["As", 0.131, 0.3766, 0.3928], ["As", 0.3767, 0.1151, 0.3919], ["As", 0.1289, 0.8738, 0.3926], ["As", 0.3645, 0.6222, 0.3961], ["As", 0.6164, 0.3894, 0.3851], ["As", 0.8712, 0.126, 0.3919], ["As", 0.6224, 0.8877, 0.3857], ["As", 0.8795, 0.6247, 0.3897], ["Ga", 0.0052, 0.2491, 0.3486], ["Ga", 0.2461, 0.9989, 0.3468], ["Ga", 0.0044, 0.7508, 0.3471], ["Ga", 0.2466, 0.5019, 0.3475], ["Ga", 0.498, 0.2454, 0.3467], ["Ga", 0.7549, 0.0076, 0.3447], ["Ga", 0.4945, 0.7447, 0.3485], ["Ga", 0.7544, 0.5067, 0.3449], ["As", 0.125, 0.125, 0.3032], ["As", 0.375, 0.375, 0.3032], ["As", 0.125, 0.625, 0.3032], ["As", 0.375, 0.875, 0.3032], ["As", 0.625, 0.125, 0.3032], ["As", 0.875, 0.375, 0.3032], ["As", 0.625, 0.625, 0.3032], ["As", 0.875, 0.875, 0.3032], ["Ga", 0.0, 0.0, 0.2598], ["Ga", 0.25, 0.25, 0.2598], ["Ga", 0.0, 0.5, 0.2598], ["Ga", 0.25, 0.75, 0.2598], ["Ga", 0.5, 0.0, 0.2598], ["Ga", 0.75, 0.25, 0.2598], ["Ga", 0.5, 0.5, 0.2598], ["Ga", 0.75, 0.75, 0.2598], ["As", 0.125, 0.375, 0.2165], ["As", 0.375, 0.125, 0.2165], ["As", 0.125, 0.875, 0.2165], ["As", 0.375, 0.625, 0.2165], ["As", 0.625, 0.375, 0.2165], ["As", 0.875, 0.125, 0.2165], ["As", 0.625, 0.875, 0.2165], ["As", 0.875, 0.625, 0.2165], ["Ga", 0.0, 0.25, 0.1732], ["Ga", 0.25, 0.0, 0.1732], ["Ga", 0.0, 0.75, 0.1732], ["Ga", 0.25, 0.5, 0.1732], ["Ga", 0.5, 0.25, 0.1732], ["Ga", 0.75, 0.0, 0.1732], ["Ga", 0.5, 0.75, 0.1732], ["Ga", 0.75, 0.5, 0.1732], ["As", 0.125, 0.125, 0.1299], ["As", 0.375, 0.375, 0.1299], ["As", 0.125, 0.625, 0.1299], ["As", 0.375, 0.875, 0.1299], ["As", 0.625, 0.125, 0.1299], ["As", 0.875, 0.375, 0.1299], ["As", 0.625, 0.625, 0.1299], ["As", 0.875, 0.875, 0.1299], ["Ga", 0.9961, 0.0063, 0.0856], ["Ga", 0.2486, 0.249, 0.086], ["Ga", 0.007, 0.495, 0.085], ["Ga", 0.2572, 0.7405, 0.086], ["Ga", 0.5017, 0.9995, 0.0862], ["Ga", 0.7508, 0.2486, 0.0855], ["Ga", 0.4994, 0.501, 0.0868], ["Ga", 0.7527, 0.7455, 0.0881], ["As", 0.1338, 0.3734, 0.0402], ["As", 0.3744, 0.1252, 0.0418], ["As", 0.1199, 0.8662, 0.0469], ["As", 0.3912, 0.6274, 0.0408], ["As", 0.6131, 0.367, 0.0429], ["As", 0.8719, 0.1304, 0.0382], ["As", 0.6295, 0.8694, 0.0473], ["As", 0.8775, 0.6254, 0.0422], ["Ga", 0.0006, 0.2562, 0.9948], ["Ga", 0.2636, 0.9703, 0.0076], ["Ga", 0.9791, 0.7747, 0.0004], ["Ga", 0.2753, 0.4948, 0.9982], ["Ga", 0.4734, 0.2657, 0.9952], ["Ga", 0.7446, 0.9877, 0.0011], ["Ga", 0.5109, 0.7688, 0.9961], ["Ga", 0.7441, 0.4956, 0.0068], ["O", 0.0465, 0.2145, 0.5368], ["Al", 0.3616, 0.5532, 0.7939], ["Al", 0.4111, 0.5689, 0.6998], ["O", 0.5031, 0.8264, 0.7815], ["O", 0.475, 0.3545, 0.8739], ["O", 0.1516, 0.6137, 0.8823], ["Al", 0.5258, 0.0187, 0.5364], ["O", 0.6009, 0.0052, 0.6731], ["O", 0.5103, 0.8333, 0.6105], ["O", 0.7514, 0.1465, 0.7473], ["O", 0.8414, 0.2204, 0.9287], ["O", 0.9734, 0.1293, 0.757], ["O", 0.6421, 0.7577, 0.6709], ["Al", 0.5392, 0.2359, 0.4879], ["Al", 0.1956, 0.2093, 0.858], ["Al", 0.6068, 0.2313, 0.7478], ["Al", 0.4148, 0.7911, 0.7408], ["Al", 0.4415, 0.2874, 0.8279], ["O", 0.4443, 0.829, 0.4564], ["Al", 0.0701, 0.118, 0.5806], ["Al", 0.7841, 0.1105, 0.5715], ["O", 0.5218, 0.4634, 0.6899], ["O", 0.3459, 0.0728, 0.648], ["Al", 0.2266, 0.9288, 0.7202], ["O", 0.1423, 0.0572, 0.6254], ["O", 0.0486, 0.2571, 0.605], ["Al", 0.8378, 0.3223, 0.4987], ["Al", 0.9172, 0.8871, 0.577], ["O", 0.3467, 0.1638, 0.8426], ["Al", 0.0086, 0.3251, 0.6516], ["O", 0.3703, 0.6605, 0.8331], ["O", 0.1788, 0.0331, 0.5526], ["O", 0.4215, 0.7293, 0.6869], ["O", 0.2015, 0.9703, 0.9542], ["Al", 0.246, 0.7372, 0.8554], ["O", 0.422, 0.9989, 0.9081], ["Si", 0.4733, 0.3463, 0.571], ["O", 0.0354, 0.8439, 0.5413], ["O", 0.5408, 0.2288, 0.794], ["O", 0.0107, 0.8216, 0.6153], ["O", 0.907, 0.2284, 0.681], ["Si", 0.7931, 0.5541, 0.8578], ["O", 0.0552, 0.452, 0.8253], ["Al", 0.7799, 0.4461, 0.7706], ["O", 0.4917, 0.6138, 0.6268], ["Al", 0.5646, 0.0752, 0.9249], ["Si", 0.5165, 0.7404, 0.6492], ["Al", 0.3311, 0.8958, 0.9342], ["O", 0.1937, 0.0924, 0.7212], ["O", 0.5165, 0.2383, 0.5413], ["O", 0.7637, 0.8106, 0.9102], ["O", 0.1402, 0.3449, 0.7443], ["Si", 0.0013, 0.5611, 0.5215], ["Al", 0.6846, 0.4634, 0.6944], ["O", 0.7599, 0.1264, 0.6248], ["Al", 0.1673, 0.4171, 0.6979], ["Al", 0.9477, 0.3349, 0.8415], ["Al", 0.8223, 0.1152, 0.8908], ["O", 0.8936, 0.6433, 0.5077], ["Al", 0.049, 0.6021, 0.8428], ["O", 0.4291, 0.6157, 0.751], ["O", 0.0264, 0.4656, 0.6785], ["O", 0.9076, 0.6377, 0.8569], ["O", 0.4638, 0.3097, 0.618], ["Al", 0.8512, 0.3704, 0.9281], ["O", 0.5697, 0.4651, 0.5659], ["O", 0.2129, 0.5532, 0.7775], ["O", 0.9457, 0.0003, 0.9096], ["O", 0.1868, 0.2087, 0.473], ["Al", 0.1479, 0.6919, 0.7662], ["Al", 0.4479, 0.5397, 0.5336], ["O", 0.6602, 0.0236, 0.5622], ["Al", 0.8232, 0.772, 0.4989], ["O", 0.8013, 0.8518, 0.5425], ["Al", 0.8785, 0.108, 0.7142], ["Al", 0.7357, 0.9883, 0.6526], ["O", 0.7446, 0.5289, 0.8126], ["O", 0.8419, 0.4153, 0.4518], ["O", 0.2256, 0.8404, 0.4889], ["O", 0.4335, 0.3251, 0.4583], ["O", 0.6718, 0.3248, 0.6657], ["Al", 0.094, 0.0467, 0.924], ["O", 0.0276, 0.6549, 0.7383], ["O", 0.5561, 0.7871, 0.8726], ["O", 0.3668, 0.4174, 0.5485], ["O", 0.253, 0.7988, 0.7504], ["O", 0.8503, 0.4222, 0.8756], ["Al", 0.1192, 0.1921, 0.7558], ["O", 0.3823, 0.8674, 0.9838], ["O", 0.8688, 0.9762, 0.6842], ["O", 0.4223, 0.6898, 0.5379], ["Al", 0.1051, 0.3063, 0.924], ["O", 0.3402, 0.3983, 0.8055], ["O", 0.8144, 0.519, 0.7228], ["Si", 0.0582, 0.1775, 0.4897], ["O", 0.7783, 0.876, 0.6173], ["O", 0.0792, 0.6139, 0.5593], ["Al", 0.1783, 0.4031, 0.7933], ["Al", 0.113, 0.7566, 0.5785], ["Al", 0.4011, 0.324, 0.9176], ["O", 0.6923, 0.6022, 0.8882], ["O", 0.8947, 0.7118, 0.6716], ["O", 0.7203, 0.5474, 0.6478], ["O", 0.6671, 0.3752, 0.7431], ["O", 0.6763, 0.0731, 0.8896], ["O", 0.3312, 0.879, 0.8427], ["Al", 0.2697, 0.9949, 0.5975], ["O", 0.2818, 0.5043, 0.6878], ["Al", 0.5158, 0.3189, 0.6679], ["O", 0.8687, 0.1724, 0.8414], ["Al", 0.3335, 0.0219, 0.8629], ["Al", 0.8928, 0.8613, 0.9287], ["O", 0.0155, 0.7627, 0.9434], ["O", 0.6185, 0.0255, 0.9715], ["Si", 0.6463, 0.7314, 0.9052], ["O", 0.5199, 0.0757, 0.4843], ["Al", 0.1479, 0.6806, 0.9301], ["O", 0.1583, 0.2805, 0.6701], ["Al", 0.7615, 0.7063, 0.6424], ["O", 0.1829, 0.0614, 0.8794], ["O", 0.1505, 0.2369, 0.8067], ["O", 0.051, 0.2691, 0.8762], ["Al", 0.6228, 0.5598, 0.6055], ["Al", 0.462, 0.0494, 0.6856], ["O", 0.8681, 0.8887, 0.9823], ["O", 0.122, 0.7276, 0.8189], ["Al", 0.2086, 0.1341, 0.6665], ["O", 0.378, 0.3879, 0.9698], ["O", 0.8154, 0.2468, 0.548], ["O", 0.6963, 0.6894, 0.5892], ["O", 0.4992, 0.202, 0.7048], ["O", 0.1831, 0.5941, 0.9705], ["O", 0.5535, 0.8549, 0.5324], ["O", 0.3839, 0.9436, 0.7157], ["Al", 0.4655, 0.7922, 0.8303], ["O", 0.2564, 0.8255, 0.5888], ["O", 0.2497, 0.2992, 0.9041], ["Al", 0.1335, 0.9339, 0.5144], ["O", 0.0466, 0.0298, 0.4818], ["O", 0.8762, 0.3659, 0.6184], ["O", 0.5797, 0.7148, 0.9499], ["O", 0.1048, 0.8874, 0.6929], ["O", 0.9265, 0.0426, 0.5754], ["O", 0.6893, 0.2697, 0.4772], ["O", 0.759, 0.457, 0.9562], ["O", 0.9393, 0.2299, 0.4707], ["O", 0.9334, 0.4312, 0.5327], ["O", 0.8696, 0.855, 0.4541], ["Al", 0.9776, 0.8503, 0.6689], ["Al", 0.5283, 0.7392, 0.4931], ["Al", 0.7927, 0.263, 0.645], ["O", 0.4886, 0.2097, 0.9423], ["Al", 0.4088, 0.8215, 0.5681], ["Al", 0.8508, 0.1826, 0.7888], ["O", 0.6816, 0.7388, 0.475], ["O", 0.0917, 0.1761, 0.9551], ["O", 0.9971, 0.3827, 0.9526], ["O", 0.3989, 0.985, 0.5646], ["Al", 0.9455, 0.3199, 0.5706], ["O", 0.2588, 0.7802, 0.9099], ["Al", 0.9436, 0.5869, 0.7024], ["O", 0.0753, 0.5314, 0.4798], ["O", 0.5068, 0.5693, 0.4836], ["O", 0.8761, 0.3363, 0.7906], ["Al", 0.6693, 0.8467, 0.5743]]}, "definitions": "The barrier for holes is the channel's valence edge less the insulator's, and that for electrons is the insulator's conduction edge less the channel's. By our own rule, the glass's valence edge passes over one filled level for every 20 anions, which in oxides usually puts it 0.2 to 0.7 eV under the highest, and with nitrogen can put it further. Its conduction edge passes over up to as many empty levels that are spread over fewer than ten atoms.", "run_times": ["r²SCAN and HSE06 on the channel's crystal in our DFT code (8 atoms): 46 s on 16 vCPUs (Intel Xeon).", "melt, quench and vibrations of the glass with PET-MAD, 6 runs (125 atoms): 2,697 to 4,099 s each on 4 vCPUs (AMD EPYC).", "r²SCAN relaxation of the glass in our DFT code, 6 runs (125 atoms): 99 to 333 s each on 16 vCPUs (AMD EPYC, Intel Xeon).", "levels of the glass in our DFT code, once with HSE06 and twice with dielectric-dependent PBE0, 6 runs (125 atoms): 133 to 356 s each on 16 vCPUs (AMD EPYC, Intel Xeon).", "melt and quench of the insulator on the channel with PET-MAD, 10 runs (253 atoms): 707 to 1,583 s each on 16 vCPUs (Intel Xeon).", "r²SCAN relaxation of the stack in our DFT code, 10 runs (253 atoms): 194 to 697 s each on 16 vCPUs (Intel Xeon)."]}